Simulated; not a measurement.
{"formula": "Sc4Zr9Zn11", "space_group": "Cmmm", "property": "relaxed structure and formation energy", "method": {"name": "r²SCAN", "program": "dft", "known_error": "On alloys and other crystals with few anions or none in our tests, it missed measured formation enthalpies by 0.05 eV per atom and volumes by 1.5% on average. Its competing phases and elements may have used any of our builds. Put on one zero, their energies agreed within 0.13 meV per atom in nine of ten, but about one magnetic run in fifty ended in another state."}, "notes": ["A learned potential took the relaxation's first steps, and DFT finished it. No distortion of lower symmetry was looked for, except any that an order of spins or orbitals brings, so the crystal may be unstable against one.", "The hull is built from a list of measured and predicted phases of these elements, in the same method. Most of those were relaxed by a learned potential and then loosely by DFT, which in a few left the potential's cell as it was.", "In our tests the cohesive energies of 22 transition metals missed by 0.4 eV per atom on average, and a compound carries its elements' errors in proportion.", "The states at the Fermi level are averaged over about 0.1 eV.", "A label such as Zr1 counts that element's sites, in the structure's order.", "The formation energy is relative to hcp Sc (ferromagnetic in r²SCAN, unlike the real metal; the moments lower that metal by about 40 meV per Sc atom), ω-Zr (lower in r²SCAN than its usual form) and hcp Zn.", "Our list of phases has no other structure of this formula, so none was compared.", "r²SCAN can give a metal moments that are too large, or that the real one lacks, and can choose the wrong order."], "caution": "Some of these results are doubtful; see the notes after them.", "values": {"formation_energy_eV_per_atom": -0.242, "energy_above_hull_meV_per_atom": 82, "cohesive_energy_eV_per_atom": 3.72, "band_gap_eV": 0.0, "states_at_fermi_level_per_eV_per_atom": 0.57, "unenhanced_sommerfeld_coefficient_mJ_per_K2_per_mol_of_atoms": 1.34, "density_g_per_cm3": 6.31, "volume_Å3_per_atom": 18.85, "magnetic_order": "antiferromagnetic", "kind_of_order_is_decided_in_this_method": true, "net_moment_μB_per_formula_unit": 0.0, "dimensions_of_bonding": 3, "is_polar": false, "nearest_neighbours_Å": {"Zr–Zn": 2.85, "Sc–Zn": 2.89, "Sc–Zr": 2.92}, "neighbours": {"Sc": "6 Zn (2 at 2.89, 2 at 2.91 and 2 at 2.96 Å), 3 Zr (1 at 2.92, 1 at 3.13 and 1 at 3.17 Å) and 3 Sc (2 at 3.11 and 1 at 3.48 Å)", "Zr1": "4 Sc at 2.92 Å, 4 Zn at 3.08 Å and 2 Zr at 3.11 Å", "Zr2": "8 Zn at 2.85 to 2.93 Å, 4 Zr (2 at 3.11, 1 at 3.18 and 1 at 3.57 Å) and 1 Sc at 3.17 Å", "Zr3": "8 Zn (4 at 2.85, 2 at 2.89 and 2 at 3.11 Å), 4 Zr (2 at 3.11, 1 at 3.29 and 1 at 3.57 Å) and 1 Sc at 3.13 Å", "Zn1": "8 Zr at 2.92 Å and 4 Zn (2 at 3.05 and 2 at 3.11 Å) [cuboctahedron]", "Zn2": "4 Zr at 2.85 Å, 4 Sc at 2.89 Å and 3 Zn (1 at 3.05 and 2 at 3.11 Å)", "Zn3": "4 Sc at 2.96 Å, 6 Zr (2 at 3.08 and 4 at 3.11 Å) and 2 Zn at 3.11 Å", "Zn4": "8 Zr (4 at 2.85 and 4 at 2.88 Å) and 4 Zn (2 at 3.11 and 2 at 3.28 Å)", "Zn5": "6 Zr (2 at 2.85, 2 at 2.89 and 2 at 2.93 Å), 4 Zn (1 at 2.89, 2 at 3.11 and 1 at 3.28 Å) and 2 Sc at 2.91 Å"}, "lowest_mixture_of_other_formulas": [{"formula": "ZrZn", "space_group": "Pm-3m", "share_of_atoms": 0.602, "formation_energy_eV_per_atom": -0.322, "structure_is_from": "the Materials Project"}, {"formula": "ScZn", "space_group": "Pm-3m", "share_of_atoms": 0.315, "formation_energy_eV_per_atom": -0.407, "structure_is_from": "the Materials Project"}, {"formula": "ScZr8", "space_group": "P6/mmm", "share_of_atoms": 0.083, "formation_energy_eV_per_atom": -0.02, "structure_is_by_analogy": true}], "energy_above_that_mixture_meV_per_atom": 82}, "structure": {"cell": {"a": 14.211, "b": 20.51, "c": 3.105}, "sites": [["Sc", "8p", 0.1653, 0.0849, 0], ["Zr", "2a", 0, 0, 0], ["Zr", "8p", 0.112, 0.4079, 0], ["Zr", "8p", 0.1159, 0.2337, 0], ["Zn", "2c", 0.5, 0, 0.5], ["Zn", "4h", 0.2854, 0, 0.5], ["Zn", "4j", 0, 0.1298, 0.5], ["Zn", "4j", 0, 0.3186, 0.5], ["Zn", "8q", 0.2306, 0.3192, 0.5]], "relaxed_in": "r²SCAN", "before_relaxation": {"source": "a calculated one from the Alexandria database", "space_group": "Cmmm", "cell": {"a": 14.252, "b": 20.603, "c": 3.133}, "sites": [["Sc", "8p", 0.1679, 0.0833, 0], ["Zr", "2a", 0, 0, 0], ["Zr", "8p", 0.1104, 0.4065, 0], ["Zr", "8p", 0.1156, 0.2314, 0], ["Zn", "2c", 0.5, 0, 0.5], ["Zn", "4h", 0.2901, 0, 0.5], ["Zn", "4j", 0, 0.1271, 0.5], ["Zn", "4j", 0, 0.3163, 0.5], ["Zn", "8q", 0.2297, 0.3189, 0.5]]}}, "notes_on_the_results": {"notes": ["A non-collinear magnetic order, of which none was calculated, is likely to be lower.", "In its magnetic order, a distortion shifts atoms by up to 0.01 Å, which is averaged out in the structure that is given."]}, "run_times": {"relaxation_and_ground_state": ["The learned potential PET-MAD, first guess at the structure, which DFT may not use (24 atoms): 14 s on 4 vCPUs (AMD EPYC).", "r²SCAN single point (24 atoms, 24 k-points, spin-polarised): 65 s on 4 vCPUs (Intel Xeon).", "r²SCAN single point, 20 runs: from 16 s (24 atoms, 126 k-points, light settings) to 5.0 min (96 atoms, 64 k-points, spin-polarised) on 16 vCPUs (Intel Xeon), summing to 34 min.", "r²SCAN relaxation, 2 runs (spin-polarised): 2.0 min (24 atoms, 108 k-points, 7 steps) and 3.8 min (96 atoms, 3×3×3 k-mesh, 4 steps) on 16 vCPUs (Intel Xeon).", "r²SCAN single point with band energies (96 atoms, 64 k-points, bands at 32 k-points, spin-polarised): 13 min on 16 vCPUs (Intel Xeon).", "Together these used 14 vCPU-hours."]}}